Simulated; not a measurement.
{"formula": "BaSrCdAs2", "space_group": "Cmc2_1", "property": "relaxed structure and formation energy", "method": {"name": "r²SCAN+rVV10", "program": "dft"}, "notes": ["A learned potential took the relaxation's first steps, and DFT finished it. No distortion of lower symmetry was looked for, except any that an order of spins or orbitals brings, so the crystal may be unstable against one.", "The hull is built from a list of measured and predicted phases of these elements, in the same method. Most of those were relaxed by a learned potential and then loosely by DFT, which in a few left the potential's cell as it was.", "A label such as As1 counts that element's sites, in the structure's order.", "Our list of phases has no other structure of this formula, so none was compared."], "caution": "Some of these results are doubtful; see the notes after them.", "structure": {"cell": {"a": 4.53, "b": 17.587, "c": 7.545}, "sites": [["Ba", "4a", 0, 0.2022, 0], ["Sr", "4a", 0, 0.0304, 0.3249], ["Cd", "4a", 0, 0.4063, 0.1664], ["As", "4a", 0, 0.1684, 0.5716], ["As", "4a", 0, 0.441, 0.5331]], "relaxed_in": "r²SCAN+rVV10", "before_relaxation": {"source": "a calculated one, made by putting other elements into a structure from the Materials Project or the Crystallography Open Database and relaxing it with the learned potential PET-OMat", "space_group": "Cmc2_1", "cell": {"a": 4.591, "b": 17.781, "c": 7.675}, "sites": [["Ba", "4a", 0, 0.2023, 0], ["Sr", "4a", 0, 0.0304, 0.3306], ["Cd", "4a", 0, 0.4071, 0.1693], ["As", "4a", 0, 0.1689, 0.5754], ["As", "4a", 0, 0.4404, 0.5377]]}}, "values": {"formation_energy_eV_per_atom": -1.184, "energy_above_hull_meV_per_atom": 0, "cohesive_energy_eV_per_atom": 3.51, "band_gap_eV": 0.98, "gap_is_direct": true, "least_direct_gap_eV": 0.98, "density_g_per_cm3": 5.38, "volume_Å3_per_atom": 30.06, "magnetic_order": "none", "dimensions_of_bonding": 3, "is_polar": true, "nearest_neighbours_Å": {"Cd–As": 2.71, "Sr–As": 3.06, "Ba–As": 3.26}, "neighbours": {"Ba": "5 As (2 at 3.26, 1 at 3.29 and 2 at 3.40 Å) [BaAs₅ square pyramid]", "Sr": "5 As (1 at 3.06, 2 at 3.17 and 2 at 3.20 Å) and 2 Cd at 3.36 Å [1 more As at 3.98 Å]", "Cd": "4 As (2 at 2.71, 1 at 2.83 and 1 at 2.87 Å) and 2 Sr at 3.36 Å [CdAs₄ tetrahedron, angles 98 to 113°]", "As1": "2 Cd at 2.71 Å (113° apart), 1 Sr at 3.06 Å and 3 Ba (2 at 3.26 and 1 at 3.29 Å)", "As2": "2 Cd at 2.83 and 2.87 Å (123° apart), 4 Sr (2 at 3.17 and 2 at 3.20 Å) and 2 Ba at 3.40 Å"}, "shortest_distances_of_other_pairs_Å": {"Ba–Cd": 3.8, "Ba–Sr": 3.89, "Sr–Sr": 3.92}, "lowest_mixture_of_other_formulas": [{"formula": "Ba2CdAs2", "space_group": "Cmc2_1", "share_of_atoms": 0.5, "formation_energy_eV_per_atom": -1.164, "structure_is_from": "the Materials Project"}, {"formula": "Sr2CdAs2", "space_group": "Cmc2_1", "share_of_atoms": 0.5, "formation_energy_eV_per_atom": -1.153, "structure_is_from": "the Materials Project"}], "energy_above_that_mixture_meV_per_atom": -26}, "notes_on_the_results": {"notes": ["Through its 5 As, Ba shares edges with 2 Ba, 2 Sr and 3 Cd, and corners with 4 Ba (Ba–As–Ba 92°), 7 Sr and 4 Cd. Through its 5 As, Sr shares edges with 2 Ba, 4 Sr and 4 Cd, and corners with 7 Ba, 4 Sr (Sr–As–Sr 140°) and 2 Cd. Through its 4 As, Cd shares edges with 3 Ba and 4 Sr, and corners with 4 Ba, 2 Sr and 4 Cd (Cd–As–Cd 113 to 123°).", "The formation energy is relative to bcc Ba, fcc Sr (ferromagnetic in r²SCAN+rVV10, unlike the real metal; the moments lower that metal by about 8 meV per Sr atom), hcp Cd and grey As.", "The relaxed crystal is itself among the listed phases, one from OQMD.", "No moments survive from a start with parallel spins.", "The band gap is direct, at Γ.", "At its size, the gap in r²SCAN+rVV10 is typically 20 to 40% too narrow, by our tests, and can be under half the real one."], "on_the_method": {"known_error": "On compounds with a large volume per atom in our tests, it missed measured formation enthalpies by 0.06 eV per atom and volumes by 1.7% on average. Its competing phases and elements may have used any of our builds. Put on one zero, their energies agreed within 0.13 meV per atom in nine of ten, but about one magnetic run in fifty ended in another state."}}, "run_times": {"relaxation_and_ground_state": ["The learned potential PET-MAD, first guess at the structure, which DFT may not use (10 atoms): 12 s on 4 vCPUs (Intel Xeon).", "r²SCAN+rVV10 single point, 3 runs (10 atoms): from 27 s (36 k-points, spin-polarised) to 37 s (192 k-points) on 4 vCPUs (AMD EPYC), summing to 95 s.", "r²SCAN+rVV10 relaxation (10 atoms, 60 k-points, 5 steps): 14 s on 16 vCPUs (AMD EPYC).", "r²SCAN+rVV10 single point with band energies (10 atoms, 80 k-points, bands at 102 k-points): 17 s on 16 vCPUs (AMD EPYC).", "r²SCAN+rVV10 single point with band energies (10 atoms, 80 k-points, bands at 17 k-points): 29 s on 4 vCPUs (AMD EPYC).", "Together these used 17 vCPU-minutes."]}}